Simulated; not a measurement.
{"formula": "Cs2CaGeBr6", "space_group": "Fm-3m", "property": "effective masses", "method": {"name": "r²SCAN+rVV10 without spin–orbit coupling or phonons, as the bare bands' conductivity masses, averaged over each edge's carriers at 300 K", "program": "The DFT code and BoltzTraP2 26.3.1", "known_error": "In our tests against HSE06 with spin–orbit coupling, r²SCAN's mean masses were 8% off for the electrons of 12 semiconductors and 13% off for the holes of nine, which were mostly too light."}, "notes": ["The distance to the next band is the least at one k-point, among the states within 0.1 eV of the edge.", "The remaining notes are on the crystal's structure and ground state.", "The gap of a halide in r²SCAN+rVV10 is typically 25 to 35% too narrow, by our tests."], "structure": {"cell": {"a": 11.189}, "sites": [["Cs", "8c", 0.25, 0.25, 0.25], ["Ca", "4a", 0, 0, 0], ["Ge", "4b", 0.5, 0.5, 0.5], ["Br", "24e", 0.2532, 0, 0]], "relaxed_in": "r²SCAN+rVV10", "starting_structure": "a calculated one from the Alexandria database"}, "values": {"electron_mass_mₑ": 0.49, "electron_density_of_states_mass_mₑ": 1.2, "effective_density_of_conduction_states_at_300_K_per_cm3": 3.3e+19, "conduction_bottom_at": "L", "distance_to_the_next_conduction_band_eV": 0.47, "hole_mass_mₑ": 1.6, "hole_density_of_states_mass_mₑ": 4.5, "effective_density_of_valence_states_at_300_K_per_cm3": 2.4e+20, "valence_top_at": "L", "distance_to_the_next_valence_band_eV": 0.71}, "ground_state": {"method": "r²SCAN+rVV10", "program": "dft", "energy_above_hull_meV_per_atom": 28, "magnetic_order": "none"}, "run_times": {"this_property": ["r²SCAN+rVV10 single point with band energies (10 atoms, 3×3×3 k-mesh, bands at 16 k-points): 13 s on 4 vCPUs (Intel Xeon).", "r²SCAN+rVV10 single point with band energies, 4 runs (10 atoms, 3×3×3 k-mesh): from 4 s (bands at 184 k-points) to 21 s (bands at 320 k-points) on 16 vCPUs, summing to 44 s.", "BoltzTraP2, band interpolation and Boltzmann transport (10 atoms, 2 bands, 254 irreducible k-points): 4 s on 4 vCPUs (Intel Xeon).", "Together these used 13 vCPU-minutes."]}}